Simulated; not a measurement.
{"material": "amorphous SiO₂/largely crystalline HfO₂ with an oxide layer of 75% P and 25% Ti", "family": "dipole layers between amorphous silica and largely crystalline hafnia", "design": {"dopant": "P", "codopant": "Ti", "share": 25}, "added_cations_1e14_per_cm2": {"P": 5.44, "Ti": 1.81}, "method": "Learned potentials made this structure. NEP89 quenched the two films, and PET-MAD relaxed them, and then, with every mass set to 25 u, melted the middle of the stack at 5000 K, held it at 3200 K for 4.5 ps, cooled it to 1400 K in 9 ps and then to 100 K, and relaxed it. r²SCAN at 500 eV (PAW, Γ point, dipole correction) then relaxed it for up to 12 steps, towards 0.12 eV/Å. Atoms tagged 0 stayed where the potentials put them, and those tagged 2 moved as one body. The undoped stacks' and crystalline oxides' values were calculated beforehand in the DFT code, with the same PAW files. A threshold shift is the vacuum step of a blank, which is the same stack with a layer of HfO₂, less this stack's. Each film's order is measured by the strongest Bragg peak of its outermost 12 cations, which is 1 in a perfect crystal. With only that many atoms, even a glass has a sizeable peak by chance. They are mostly atoms that are held during the melt, so either film can be less ordered nearer the layer. A cell counts only if a chain of bonds to oxygen joins the silica to the hafnia. By our own rule, a bond is within 1.25 times the sum of two covalent radii, or 3.1 Å for Ag, Cd, Hg, Tl, Pb, Bi and Po. This test wasn't applied to the blank's cells, or to those of the check against measurements. In trials with P alone, no chain of bonds joined the silica to the hafnia in 3 of 16 cells. The shift of such a cell is that of two separate faces with the oxide between them, and not of a bonded gate stack.", "check_against_measurements": "This method missed its check: for six elements, differences between mean shifts were 0.32 V off, where 0.25 was allowed and predicting no change gives 0.44. That supports a large change's direction, and not its size. The other quantities are unchecked. No measured shift was compared for P. Measured with Ti alone, in other stacks: about +0.25 V for 1 nm of its oxide (Maeng et al., Applied Physics Letters 96, 082905, 2010).", "limits": "There is no silicon channel, gate metal or fixed charge, and the layer was put at the interface by hand. The potentials have no explicit long-range electrostatics. PET-MAD's energies favour large dipoles more than r²SCAN's do, so it probably exaggerates differences between layers. The slab's free faces can set its gap. The melt's height is fixed by an assumed volume for each oxide, which the added thickness mostly repeats.", "zero_of_the_shifts": "The blank only adds HfO₂ to HfO₂, which should shift nothing, yet its vacuum step lies 0.26 ± 0.05 V from that of the stack with no layer, for an unknown cause. So the zero of these shifts is unsure by about that much, and those from the blank were mostly more negative than the measured ones.", "threshold_shift_of_all_cells_V": {"mean": -0.419, "standard_error": 0.09, "cells": 112, "mean_from_the_stack_with_no_layer": -0.178}, "r2SCAN": {"vacuum_step_hafnia_less_silica_eV": -0.796, "slab_gap_eV": 2.582, "highest_filled_state_shares": {"O": 0.95, "Si": 0.0, "Hf": 0.05, "P": 0.0, "Ti": 0.0}, "lowest_empty_state_shares": {"O": 0.19, "Si": 0.0, "Hf": 0.02, "P": 0.01, "Ti": 0.78}, "threshold_shift_V": -0.306, "largest_force_left_eV_per_angstrom": 0.117, "dopants": {"P": {"effective_coordination_number": 3.97, "oxygen_bond_angstrom": 1.535, "share_of_its_oxygens_on_Si": 0.17, "share_of_its_oxygens_on_Hf": 0.58}, "Ti": {"effective_coordination_number": 4.93, "oxygen_bond_angstrom": 1.912, "share_of_its_oxygens_on_Si": 0.18, "share_of_its_oxygens_on_Hf": 0.27}}, "strongest_Bragg_peak_of_the_outermost": {"Hf": 1.0, "Si": 0.85}, "fewest_bonds_to_cut_to_part_the_films": 5, "Si_O_Si_bridges": 45, "oxygens_on_one_Si": 6, "O_O_bonds": 0}, "structure_from_the_learned_potentials": {"cell_angstrom": [10.5, 10.5, 30.0], "elements": "O Si O Si O O Si Si O Si O Si O O O O Si O O O O Si Si O O O Si O O O O O Si O O O O Si O O O O Si O O Si Si Si O O O Si O O Si O O O O O O Si Si O O O O O Si Si Si Si O O O O O Hf O Hf O Hf O O O O Hf O O O Hf O O O Hf Hf O O O O O Hf O O O Hf O O O O O Hf Hf Hf Hf Hf Hf O O Hf O O O O Hf Hf O Hf O O Hf O Hf O O O O Hf Hf Hf O O O O O P O O O O O O P P O P O Ti P O O P O O O O Ti O O O O", "tags": "110001111000001110101000011001101010100010010100000011001001111111111100121211121111221212211211111221221222122112122122212212122222111122121211111111111111111111111111111", "positions_angstrom": [[1.712, 8.558, 13.29], [7.28, 2.392, 11.249], [5.775, 4.204, 5.574], [0.482, 7.724, 6.217], [7.397, 4.171, 7.584], [2.54, 3.767, 10.081], [5.663, 0.094, 10.798], [2.829, 7.696, 14.046], [7.237, 3.791, 12.026], [7.151, 4.893, 6.137], [1.87, 5.605, 8.452], [2.647, 4.184, 8.463], [4.549, 8.046, 6.475], [10.038, 4.964, 7.448], [7.152, 2.684, 9.671], [5.859, 5.732, 10.864], [5.794, 6.998, 9.914], [0.224, 9.252, 5.673], [7.244, 7.798, 9.931], [6.677, 8.81, 7.588], [5.96, 1.478, 11.558], [1.114, 0.074, 6.125], [10.056, 5.0, 5.817], [2.691, 8.866, 8.378], [0.391, 0.531, 7.494], [0.957, 5.305, 11.676], [1.629, 3.839, 11.464], [0.072, 7.45, 7.793], [1.223, 1.496, 5.344], [9.923, 5.949, 9.841], [0.24, 10.498, 12.034], [8.544, 4.627, 5.313], [3.431, 9.101, 9.804], [0.797, 4.043, 5.337], [0.56, 2.63, 11.506], [3.434, 2.932, 5.628], [6.931, 10.292, 9.844], [5.918, 7.465, 7.106], [4.088, 4.281, 7.727], [10.306, 6.548, 5.335], [3.114, 6.214, 13.489], [8.363, 1.619, 7.678], [0.286, 5.98, 8.473], [9.104, 6.253, 12.553], [2.669, 10.062, 6.179], [6.157, 4.961, 12.249], [9.507, 0.617, 8.301], [7.537, 9.067, 8.934], [5.611, 6.534, 8.398], [2.092, 7.518, 6.165], [8.942, 9.605, 8.406], [4.738, 3.371, 6.531], [8.607, 1.631, 11.797], [9.996, 1.116, 9.732], [7.131, 2.637, 8.068], [1.788, 3.089, 7.59], [0.146, 7.909, 11.329], [5.706, 2.26, 7.301], [6.842, 6.506, 6.169], [3.745, 4.339, 15.172], [4.334, 10.469, 9.887], [10.129, 1.33, 11.306], [3.508, 4.63, 13.59], [4.81, 4.255, 12.747], [2.418, 3.681, 12.883], [4.458, 7.894, 10.199], [6.732, 8.45, 13.884], [2.292, 9.312, 10.898], [1.058, 9.097, 11.901], [10.233, 6.338, 11.399], [1.808, 2.898, 5.953], [3.081, 8.616, 6.813], [9.14, 2.664, 21.02], [2.175, 9.073, 24.683], [9.302, 9.154, 17.005], [5.676, 9.07, 24.679], [5.146, 10.016, 16.899], [0.481, 6.922, 20.657], [1.85, 5.361, 20.917], [3.926, 2.673, 24.245], [3.649, 3.432, 19.858], [7.443, 1.328, 20.502], [9.192, 0.127, 20.945], [3.978, 5.899, 19.33], [3.928, 4.143, 22.854], [7.428, 4.141, 22.863], [5.479, 4.445, 19.344], [2.184, 6.63, 24.628], [4.21, 0.825, 18.75], [0.425, 4.146, 22.867], [7.425, 2.668, 24.25], [9.207, 8.391, 14.494], [5.67, 0.38, 21.104], [9.175, 6.629, 24.635], [3.982, 7.525, 20.422], [0.323, 1.4, 20.533], [7.369, 10.467, 19.003], [9.236, 8.024, 20.626], [2.046, 8.08, 20.636], [2.179, 3.821, 24.675], [7.43, 1.416, 22.664], [6.257, 0.852, 15.922], [3.934, 6.671, 22.669], [0.418, 1.42, 22.669], [3.869, 8.816, 18.709], [5.678, 5.26, 23.151], [0.423, 9.391, 22.869], [7.429, 6.669, 22.672], [0.177, 10.141, 15.357], [3.924, 9.391, 22.862], [9.174, 3.82, 24.683], [8.895, 6.104, 17.342], [2.192, 4.612, 19.038], [3.927, 7.922, 24.256], [4.108, 1.596, 20.58], [0.425, 7.924, 24.263], [9.176, 5.261, 23.159], [2.214, 0.783, 20.926], [5.677, 1.377, 24.615], [7.426, 7.921, 24.259], [3.925, 1.416, 22.663], [0.739, 3.127, 19.471], [7.428, 9.388, 22.865], [5.677, 6.627, 24.629], [8.897, 9.343, 19.093], [0.424, 2.673, 24.253], [7.558, 5.092, 18.976], [5.677, 0.005, 23.146], [0.428, 6.672, 22.677], [9.174, 9.072, 24.687], [2.174, 0.008, 23.152], [5.673, 3.819, 24.676], [7.456, 6.769, 20.498], [5.906, 7.993, 20.541], [0.177, 0.032, 18.886], [9.16, 5.468, 21.097], [2.174, 1.381, 24.62], [9.174, 0.008, 23.153], [9.355, 4.068, 19.642], [2.179, 5.262, 23.153], [6.023, 2.689, 20.096], [9.172, 1.378, 24.626], [2.227, 6.097, 17.542], [5.933, 5.397, 21.04], [4.759, 2.221, 16.015], [8.929, 2.493, 17.209], [9.329, 4.01, 17.255], [5.473, 9.485, 12.011], [2.65, 10.447, 17.109], [8.053, 7.503, 18.518], [7.65, 2.305, 16.381], [1.187, 8.409, 17.61], [1.454, 7.138, 16.787], [9.249, 9.531, 15.486], [4.229, 8.556, 13.978], [4.112, 3.55, 16.482], [8.526, 2.299, 18.707], [8.017, 6.923, 13.946], [3.966, 10.086, 17.907], [8.029, 6.224, 15.599], [6.569, 5.979, 13.388], [5.538, 9.268, 13.541], [5.185, 4.306, 17.272], [8.033, 10.438, 15.346], [0.116, 6.605, 16.285], [5.558, 0.154, 14.181], [0.793, 10.276, 17.159], [0.002, 5.762, 18.935], [10.106, 1.625, 16.851], [2.371, 7.601, 15.597], [2.84, 3.418, 17.291]]}, "structure_after_r2SCAN": {"cell_angstrom": [10.5, 10.5, 30.0], "elements": "O Si O Si O O Si Si O Si O Si O O O O Si O O O O Si Si O O O Si O O O O O Si O O O O Si O O O O Si O O Si Si Si O O O Si O O Si O O O O O O Si Si O O O O O Si Si Si Si O O O O O Hf O Hf O Hf O O O O Hf O O O Hf O O O Hf Hf O O O O O Hf O O O Hf O O O O O Hf Hf Hf Hf Hf Hf O O Hf O O O O Hf Hf O Hf O O Hf O Hf O O O O Hf Hf Hf O O O O O P O O O O O O P P O P O Ti P O O P O O O O Ti O O O O", "tags": "110001111000001110101000011001101010100010010100000011001001111111111100121211121111221212211211111221221222122112122122212212122222111122121211111111111111111111111111111", "positions_angstrom": [[1.869, 8.586, 13.22], [7.342, 2.448, 11.242], [5.775, 4.204, 5.574], [0.482, 7.724, 6.217], [7.397, 4.171, 7.584], [2.595, 3.764, 10.071], [5.724, 0.151, 10.764], [3.006, 7.759, 13.979], [7.338, 3.861, 11.995], [7.151, 4.893, 6.137], [1.87, 5.605, 8.452], [2.647, 4.184, 8.463], [4.549, 8.046, 6.475], [10.038, 4.964, 7.448], [7.186, 2.721, 9.664], [5.873, 5.785, 10.891], [5.792, 7.024, 9.913], [0.224, 9.252, 5.673], [7.243, 7.816, 9.933], [6.677, 8.81, 7.588], [6.018, 1.532, 11.534], [1.114, 0.074, 6.125], [10.056, 5.0, 5.817], [2.691, 8.866, 8.378], [0.391, 0.531, 7.494], [1.026, 5.283, 11.666], [1.716, 3.828, 11.477], [0.072, 7.45, 7.793], [1.223, 1.496, 5.344], [9.952, 5.941, 9.854], [0.243, 10.48, 12.029], [8.544, 4.627, 5.313], [3.466, 9.162, 9.779], [0.797, 4.043, 5.337], [0.671, 2.594, 11.51], [3.434, 2.932, 5.628], [6.971, 10.338, 9.796], [5.918, 7.465, 7.106], [4.088, 4.281, 7.727], [10.306, 6.548, 5.335], [3.24, 6.261, 13.434], [8.363, 1.619, 7.678], [0.286, 5.98, 8.473], [9.24, 6.326, 12.563], [2.669, 10.062, 6.179], [6.269, 5.035, 12.266], [9.507, 0.617, 8.301], [7.537, 9.067, 8.934], [5.611, 6.534, 8.398], [2.092, 7.518, 6.165], [8.942, 9.605, 8.406], [4.738, 3.371, 6.531], [8.667, 1.689, 11.798], [10.006, 1.117, 9.732], [7.131, 2.637, 8.068], [1.788, 3.089, 7.59], [0.308, 7.901, 11.264], [5.706, 2.26, 7.301], [6.842, 6.506, 6.169], [3.91, 4.432, 15.154], [4.399, 10.511, 9.846], [10.179, 1.335, 11.303], [3.632, 4.68, 13.574], [4.951, 4.288, 12.774], [2.546, 3.712, 12.875], [4.46, 7.932, 10.183], [6.921, 8.552, 13.852], [2.342, 9.461, 10.862], [1.143, 9.129, 11.874], [10.339, 6.352, 11.391], [1.808, 2.898, 5.953], [3.081, 8.616, 6.813], [9.568, 2.769, 20.954], [2.604, 9.201, 24.591], [9.659, 9.46, 16.895], [6.105, 9.199, 24.587], [5.483, 10.138, 16.821], [0.889, 7.032, 20.568], [2.269, 5.478, 20.838], [4.355, 2.802, 24.154], [4.058, 3.56, 19.802], [7.848, 1.426, 20.412], [9.622, 0.237, 20.845], [4.368, 6.006, 19.222], [4.358, 4.271, 22.763], [7.857, 4.27, 22.772], [5.865, 4.556, 19.259], [2.613, 6.758, 24.536], [4.482, 0.909, 18.661], [0.854, 4.274, 22.775], [7.854, 2.797, 24.158], [9.434, 8.475, 14.477], [6.081, 0.497, 21.006], [9.604, 6.757, 24.543], [4.383, 7.608, 20.331], [0.754, 1.508, 20.447], [7.787, 10.54, 18.94], [9.654, 8.136, 20.548], [2.458, 8.183, 20.56], [2.608, 3.95, 24.583], [7.859, 1.545, 22.572], [6.539, 0.964, 15.806], [4.363, 6.799, 22.577], [0.847, 1.548, 22.577], [4.214, 8.891, 18.595], [6.107, 5.388, 23.06], [0.852, 9.52, 22.778], [7.858, 6.798, 22.581], [0.483, 10.283, 15.159], [4.353, 9.519, 22.771], [9.603, 3.948, 24.591], [9.23, 6.152, 17.263], [2.566, 4.724, 18.963], [4.356, 8.05, 24.164], [4.518, 1.71, 20.486], [0.854, 8.053, 24.171], [9.605, 5.389, 23.067], [2.632, 0.884, 20.86], [6.106, 1.505, 24.523], [7.855, 8.05, 24.168], [4.354, 1.544, 22.572], [1.145, 3.229, 19.407], [7.857, 9.517, 22.773], [6.106, 6.755, 24.537], [9.345, 9.474, 19.018], [0.853, 2.801, 24.161], [7.954, 5.217, 18.879], [6.106, 0.133, 23.054], [0.857, 6.8, 22.586], [9.603, 9.201, 24.595], [2.603, 0.137, 23.06], [6.102, 3.947, 24.584], [7.873, 6.895, 20.398], [6.313, 8.087, 20.408], [0.591, 0.201, 18.757], [9.57, 5.58, 21.004], [2.603, 1.509, 24.528], [9.603, 0.137, 23.061], [9.758, 4.158, 19.578], [2.608, 5.39, 23.061], [6.43, 2.776, 19.943], [9.601, 1.506, 24.534], [2.557, 6.207, 17.453], [6.344, 5.502, 20.942], [5.062, 2.342, 15.894], [9.251, 2.573, 17.138], [9.668, 4.076, 17.148], [5.622, 9.511, 11.95], [2.974, 10.488, 16.974], [8.535, 7.631, 18.408], [7.922, 2.38, 16.393], [1.435, 8.506, 17.573], [1.739, 7.25, 16.743], [9.549, 9.706, 15.351], [4.412, 8.598, 13.894], [4.404, 3.644, 16.42], [8.932, 2.379, 18.652], [8.181, 7.013, 13.951], [4.274, 10.169, 17.809], [8.257, 6.279, 15.568], [6.717, 6.07, 13.374], [5.708, 9.338, 13.486], [5.485, 4.417, 17.175], [8.326, 10.601, 15.16], [0.415, 6.697, 16.214], [5.72, 0.228, 14.108], [1.094, 10.422, 17.004], [0.416, 5.813, 18.861], [10.409, 1.712, 16.709], [2.621, 7.741, 15.544], [3.172, 3.452, 17.274]]}, "notes_on_the_results": {"note": "This is one small cell. Its step scatters from cell to cell by 0.6 to 1.2 V, depending on the layer, so only the mean of many is a prediction. A state's shares are as the DFT code divides it among the atoms, and another division would give other shares. In 32 of the 112 cells in the mean, cutting 3 bonds or fewer would part the two films. The other 80 have a mean shift of −0.44 ± 0.11 V."}, "run_times": ["melt and quench of 2 cells with the learned potential PET-MAD, 64 runs (171 atoms): 2,286 to 6,537 s each on 4 vCPUs (AMD EPYC, Intel Xeon).", "r²SCAN relaxation, 127 runs (171 atoms): 95 to 1,172 s each on 16 vCPUs (AMD EPYC, Intel Xeon).", "HSE06 single point, 3 runs (171 atoms): 509 to 821 s each on 16 vCPUs (AMD EPYC, Intel Xeon)."]}